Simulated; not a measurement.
{"formula": "LaOCl", "space_group": "P4/nmm", "property": "the gap in a hybrid made for molecules, with unscreened exchange at long range", "method": {"name": "a long-range corrected hybrid, starting from the crystal as relaxed in r²SCAN", "program": "dft", "settings": {"hybrid": "LC-wPBE"}, "run_in": "LC-ωPBE", "as_run": ["The DFT code calculated the crystal as relaxed in r²SCAN, with no atom moved, in LC-ωPBE, which has no exact exchange at short range and 100% at long range, on PBE."], "in_general": "CAM-B3LYP (Yanai et al., 2004) and LC-ωPBE (Vydrov and Scuseria, 2006) lack a crystal's screening. Spin–orbit coupling and zero-point motion are left out. Allowing for those, in our tests CAM-B3LYP's gaps were 1 to 3 eV too wide in semiconductors and main-group oxides, and LC-ωPBE's 4 to 5, reaching 5 and 7 with partly filled d shells. CAM-B3LYP was within about 1 eV in alkali halides and alkaline-earth fluorides. The DFT code gives the levels and the moments. Our own scripts find the band edges, taking levels between the k-mesh's points from a like hybrid of shorter range."}, "notes": ["The DFT code calculated the crystal as relaxed in r²SCAN, with no atom moved, in LC-ωPBE, which has no exact exchange at short range and 100% at long range, on PBE."], "structure": {"origin_choice": 2, "cell": {"a": 4.119, "c": 6.947}, "sites": [["La", "2c", 0.25, 0.25, 0.1744], ["O", "2a", 0.75, 0.25, 0], ["Cl", "2c", 0.25, 0.25, 0.6317]], "relaxed_in": "r²SCAN", "starting_structure": "a measured one from the Crystallography Open Database"}, "values": {"band_gap_by_LC-ωPBE_in_eV": 10.99}, "notes_on_the_results": {"notes": ["Band gap (LC-ωPBE): 10.99 eV, direct, at Γ. r²SCAN's own gap is 4.56 eV, and direct."]}, "run_times": {"this_calculation": ["LC-ωPBE single point (6 atoms, 75 k-points): 20 s on 16 vCPUs (Intel Xeon).", "The DFT code, double-range-separated hybrid single point with band energies (6 atoms, 75 k-points, bands at 7 k-points): 41 s on 16 vCPUs (Intel Xeon).", "Together these used 16 vCPU-minutes."]}}